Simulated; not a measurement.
{"formula": "BaZnSiO4", "space_group": "Cm", "property": "band gap", "method": {"name": "HSE06, without phonons or spin–orbit coupling, but for the values that name the coupling", "program": "dft", "known_error": "In our tests on crystals other than halides to which it gave 4 to 6 eV, HSE06 missed 14 measured band gaps by 0.4 eV on average, nearly always too narrow, and 28 edges of absorption by as much, either way."}, "notes": ["Coordinates of k are in the reciprocal axes of the conventional cell."], "caution": "The crystal's structure or ground state is in some doubt; see the notes after the results.", "values": {"band_gap_eV": 5.43, "gap_type": "indirect", "valence_top_at": "zone-boundary point k = (1, 0, −0.5)", "conduction_bottom_at": "Γ", "least_direct_gap_eV": 5.62, "least_direct_gap_at": "Γ", "band_gap_with_spin_orbit_eV": 5.43}, "structure": {"cell": {"a": 9.157, "b": 5.585, "c": 5.164, "beta": 123.93}, "sites": [["Ba", "2a", 0, 0, 0], ["Zn", "2a", 0.2782, 0, 0.7747], ["Si", "2a", 0.5215, 0, 0.5176], ["O", "2a", 0.3278, 0, 0.1883], ["O", "2a", 0.498, 0, 0.809], ["O", "4b", 0.1309, 0.2641, 0.5337]], "relaxed_in": "r²SCAN", "starting_structure": "a calculated one from the Open Quantum Materials Database"}, "ground_state": {"method": "r²SCAN", "program": "dft", "energy_above_hull_meV_per_atom": 83, "band_gap_eV": 4.28, "magnetic_order": "none"}, "notes_on_the_results": {"notes": ["Spin–orbit coupling doesn't change the gap in r²SCAN on this structure, and so is taken not to change HSE06's.", "The remaining notes are on the crystal's structure and ground state.", "Another structure of this formula, one from the Materials Project in space group P6_3, lies 73 meV per atom below the crystal."]}, "run_times": {"this_property": ["HSE06 single point with band energies (7 atoms, 48 k-points, bands at 1 k-point): 12 s on 16 vCPUs (AMD EPYC).", "r²SCAN+SOC single point with band energies (7 atoms, 75 k-points, with a search for the band edges over many further k-points): 15 s on 16 vCPUs (AMD EPYC).", "Together these used 7.2 vCPU-minutes.", "Of these, the runs added for a study of the band edges with spin–orbit coupling (methods run: r²SCAN+SOC) used 4.0 vCPU-minutes.", "A calculation may also rest on runs that weren't added for it."]}}